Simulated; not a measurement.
{"material": "amorphous SiO₂/largely crystalline HfO₂ with an oxide layer of 50% Ce and 50% Gd", "family": "dipole layers between amorphous silica and largely crystalline hafnia", "design": {"dopant": "Ce", "codopant": "Gd", "share": 50}, "added_cations_1e14_per_cm2": {"Ce": 3.63, "Gd": 3.63}, "method": "Learned potentials made this structure. NEP89 quenched the two films, and PET-MAD relaxed them, and then, with every mass set to 25 u, melted the middle of the stack at 5000 K, held it at 3200 K for 4.5 ps, cooled it to 1400 K in 9 ps and then to 100 K, and relaxed it. r²SCAN in VASP at 420 eV (PAW, Γ point, dipole correction) then relaxed it for up to 12 steps, towards 0.12 eV/Å. Atoms tagged 0 stayed where the potentials put them, and those tagged 2 moved as one body. A threshold shift is the vacuum step of a blank, which is the same stack with a layer of HfO₂, less this stack's. The learned potential is poor for open 4f shells, so it melted Y in place of Gd, and only the DFT relaxation tells the two apart. There Gd is trivalent, with its 4f electrons held in the core, so their levels are left out of the gap. Our DFT code has no PAW file of Eu, Gd or Yb with 4f in the core, so VASP calculated these cells. The undoped ones are our DFT code's.", "check_against_measurements": "This method missed its check: for six elements, differences between mean shifts were 0.32 V off, where 0.25 was allowed and predicting no change gives 0.44. That supports a large change's direction, and not its size. The other quantities are unchecked. No measured shift was compared for Ce. Measured with Gd alone, in other stacks: about −0.35 V from a cap of unknown dose, though +0.11 V without the gate's silicon overlayer (Caraveo-Frescas et al., Applied Physics Letters, 2012).", "limits": "There is no silicon channel, gate metal or fixed charge, and the layer was put at the interface by hand. The potentials have no explicit long-range electrostatics. PET-MAD's energies favour large dipoles more than r²SCAN's do, so it probably exaggerates differences between layers. The slab's free faces can set its gap. The melt's height is fixed by an assumed volume for each oxide, which the added thickness mostly repeats.", "note": "This is one small glass. Its step scatters from glass to glass by 0.6 to 1.2 V, depending on the layer, so only the mean of many is a prediction. A state's shares are of its weight inside VASP's PAW spheres, and another division would give other shares.", "zero_of_the_shifts": "The blank only adds HfO₂ to HfO₂, which should shift nothing, yet its vacuum step lies 0.26 ± 0.05 V from that of the stack with no layer, for an unknown cause. So the zero of these shifts is unsure by about that much, and those from the blank were mostly more negative than the measured ones.", "threshold_shift_of_all_cells_V": {"mean": -0.372, "standard_error": 0.061, "cells": 125, "mean_from_the_stack_with_no_layer": -0.116}, "r2SCAN": {"vacuum_step_hafnia_less_silica_eV": -1.823, "slab_gap_eV": 1.626, "highest_filled_state_shares": {"O": 0.86, "Si": 0.0, "Hf": 0.03, "Gd": 0.03, "Ce": 0.08}, "lowest_empty_state_shares": {"O": 0.01, "Si": 0.0, "Hf": 0.0, "Gd": 0.0, "Ce": 0.99}, "threshold_shift_V": -0.035, "largest_force_left_eV_per_angstrom": 0.27, "dopants": {"Ce": {"effective_coordination_number": 4.86, "oxygen_bond_angstrom": 2.233, "share_of_its_oxygens_on_Si": 0.21, "share_of_its_oxygens_on_Hf": 0.79}, "Gd": {"effective_coordination_number": 5.4, "oxygen_bond_angstrom": 2.292, "share_of_its_oxygens_on_Si": 0.22, "share_of_its_oxygens_on_Hf": 0.78}}, "Si_O_Si_bridges": 43, "oxygens_on_one_Si": 10, "O_O_bonds": 0}, "structure_from_the_learned_potentials": {"cell_angstrom": [10.5, 10.5, 30.0], "elements": "O O Si O Si O O O O O Si Si O O O O O O O Si O O Si O O O O O Si O O O O Si O Si O Si O O Si O O O Si O O O Si O Si Si Si Si Si O O O O O O O O O Si Si Si Si O Si O Si Hf O O O Hf Hf O O O O O O Hf Hf O O O O O O O O O O O O O O O Hf Hf O O Hf Hf O O Hf Hf O O O Hf O O Hf Hf Hf O Hf O O O O O Hf O O Hf Hf O Hf O O O O Hf Hf O O Hf Hf O O O O Gd O O O Gd O Ce O Gd Gd Ce O O Ce O O O Ce", "tags": "0001001101111000001110110011010100000101011001001011111111001111100000001122122121212221211112212222221121111222212211221121211222112111121211121111111111111111111111", "positions_angstrom": [[3.497, 2.172, 6.565], [4.709, 10.22, 8.892], [0.591, 2.062, 8.927], [7.278, 2.332, 10.028], [2.102, 1.363, 6.575], [1.678, 7.81, 5.467], [0.873, 1.883, 10.508], [6.489, 7.962, 18.528], [9.574, 1.588, 8.583], [8.902, 0.052, 10.411], [5.634, 2.31, 10.282], [8.288, 2.314, 13.916], [5.396, 0.892, 11.074], [1.025, 2.388, 5.91], [9.637, 4.157, 6.658], [4.038, 8.484, 6.119], [7.383, 0.137, 8.534], [5.687, 0.768, 6.725], [4.602, 8.691, 10.872], [4.472, 4.865, 11.936], [8.796, 4.797, 10.491], [10.448, 8.305, 9.2], [4.395, 10.256, 10.474], [8.481, 3.441, 12.737], [1.365, 6.654, 7.848], [8.922, 6.267, 8.279], [4.981, 3.516, 11.133], [2.327, 7.675, 10.108], [2.509, 8.99, 6.225], [9.056, 8.239, 11.527], [2.26, 10.498, 5.7], [2.938, 0.292, 10.838], [4.19, 7.248, 8.496], [8.236, 1.189, 9.402], [9.948, 6.637, 5.932], [6.011, 10.142, 7.866], [7.526, 5.428, 6.238], [3.935, 7.409, 10.106], [5.747, 3.474, 6.64], [3.797, 6.043, 16.497], [4.978, 2.168, 7.18], [6.49, 6.992, 15.206], [7.188, 1.203, 13.585], [4.911, 2.234, 8.823], [9.001, 5.64, 6.787], [9.73, 2.044, 14.618], [5.216, 6.1, 6.6], [1.629, 1.094, 8.124], [1.576, 5.047, 13.417], [0.963, 3.523, 8.287], [7.739, 7.385, 11.915], [7.873, 5.689, 9.458], [5.855, 8.253, 14.352], [1.492, 0.673, 11.443], [9.155, 4.762, 12.091], [4.394, 6.077, 10.861], [8.349, 6.071, 12.762], [1.572, 3.923, 14.597], [6.573, 4.87, 8.693], [2.074, 9.091, 7.778], [7.212, 6.821, 10.448], [6.67, 8.125, 12.875], [0.657, 9.793, 11.293], [1.391, 0.14, 16.144], [9.86, 9.228, 10.519], [6.244, 4.941, 7.086], [4.938, 7.596, 7.128], [1.471, 7.997, 8.773], [6.199, 8.6, 7.4], [1.042, 6.544, 6.249], [1.518, 5.007, 5.965], [0.704, 3.779, 6.685], [10.007, 8.795, 20.466], [4.57, 5.183, 20.855], [6.369, 6.51, 22.718], [9.869, 3.987, 22.528], [6.357, 4.092, 20.431], [8.119, 5.395, 23.01], [8.115, 9.274, 24.464], [6.435, 5.202, 18.775], [6.369, 3.986, 22.526], [1.086, 4.756, 20.606], [2.869, 6.509, 22.719], [9.984, 7.043, 19.376], [4.618, 5.396, 23.01], [1.117, 0.147, 22.996], [8.122, 6.835, 24.53], [8.132, 5.202, 20.877], [9.868, 1.266, 22.71], [6.237, 9.621, 15.229], [8.035, 7.902, 20.54], [1.531, 1.141, 12.968], [3.367, 2.049, 15.177], [4.616, 9.275, 24.467], [4.619, 6.834, 24.533], [2.759, 2.362, 18.994], [6.366, 9.238, 22.514], [4.617, 4.021, 24.479], [9.869, 6.512, 22.708], [4.617, 1.579, 24.524], [9.869, 9.241, 22.512], [6.37, 7.984, 24.1], [6.66, 5.053, 14.755], [4.583, 10.471, 20.861], [2.869, 9.236, 22.513], [8.065, 6.543, 18.954], [9.69, 3.89, 20.275], [0.927, 2.662, 16.792], [2.785, 7.801, 18.487], [1.118, 5.395, 23.008], [9.869, 7.983, 24.095], [1.119, 4.021, 24.48], [1.118, 1.578, 24.526], [2.915, 5.047, 18.741], [2.869, 7.984, 24.101], [2.868, 1.262, 22.708], [3.089, 10.31, 18.698], [4.566, 1.126, 19.074], [9.869, 2.728, 24.108], [6.368, 2.728, 24.106], [8.206, 10.371, 20.934], [1.332, 6.468, 18.872], [8.117, 4.021, 24.482], [0.938, 6.634, 16.908], [2.867, 3.985, 22.525], [4.653, 7.956, 20.427], [5.196, 4.006, 15.659], [4.617, 0.146, 22.994], [1.114, 6.834, 24.53], [6.368, 1.262, 22.712], [8.394, 1.025, 19.274], [3.028, 3.859, 20.339], [8.118, 1.579, 24.528], [2.9, 9.045, 20.334], [1.13, 10.276, 20.781], [7.828, 2.728, 20.196], [6.465, 0.148, 19.008], [1.117, 9.274, 24.466], [1.32, 1.718, 14.863], [8.118, 0.149, 22.995], [10.202, 2.12, 19.454], [9.306, 4.664, 18.496], [6.368, 9.07, 20.351], [2.868, 2.728, 24.104], [1.437, 6.502, 14.168], [4.253, 8.2, 14.325], [2.958, 4.795, 12.562], [8.637, 5.095, 15.44], [9.848, 6.839, 15.42], [5.604, 5.089, 13.063], [8.603, 7.317, 17.189], [8.377, 1.293, 17.279], [9.247, 3.29, 16.649], [9.708, 9.904, 18.754], [7.969, 9.324, 16.742], [1.372, 7.733, 20.606], [4.68, 6.607, 18.644], [2.678, 7.634, 15.713], [5.589, 1.517, 15.214], [5.13, 1.695, 17.22], [7.408, 3.03, 15.15], [3.226, 3.959, 16.426], [0.233, 4.87, 12.448], [9.226, 8.944, 15.301], [4.876, 2.725, 20.276], [1.161, 0.85, 18.165]]}, "structure_after_r2SCAN": {"cell_angstrom": [10.5, 10.5, 30.0], "elements": "O O Si O Si O O O O O Si Si O O O O O O O Si O O Si O O O O O Si O O O O Si O Si O Si O O Si O O O Si O O O Si O Si Si Si Si Si O O O O O O O O O Si Si Si Si O Si O Si Hf O O O Hf Hf O O O O O O Hf Hf O O O O O O O O O O O O O O O Hf Hf O O Hf Hf O O Hf Hf O O O Hf O O Hf Hf Hf O Hf O O O O O Hf O O Hf Hf O Hf O O O O Hf Hf O O Hf Hf O O O O Gd O O O Gd O Ce O Gd Gd Ce O O Ce O O O Ce", "tags": "0001001101111000001110110011010100000101011001001011111111001111100000001122122121212221211112212222221121111222212211221121211222112111121211121111111111111111111111", "positions_angstrom": [[3.497, 2.172, 6.565], [4.709, 10.22, 8.892], [0.591, 2.062, 8.927], [7.28, 2.32, 10.03], [2.102, 1.363, 6.575], [1.678, 7.81, 5.467], [0.874, 1.881, 10.503], [6.793, 7.795, 18.136], [9.574, 1.588, 8.583], [8.895, 0.039, 10.405], [5.646, 2.269, 10.267], [8.477, 2.152, 13.647], [5.377, 0.868, 11.089], [1.025, 2.388, 5.91], [9.637, 4.157, 6.658], [4.038, 8.484, 6.119], [7.383, 0.137, 8.534], [5.687, 0.768, 6.725], [4.618, 8.661, 10.876], [4.576, 4.836, 11.889], [8.852, 4.722, 10.354], [10.448, 8.305, 9.2], [4.408, 10.217, 10.457], [8.729, 3.294, 12.509], [1.365, 6.654, 7.848], [8.922, 6.267, 8.279], [5.052, 3.486, 11.117], [2.328, 7.657, 10.109], [2.509, 8.99, 6.225], [9.108, 8.194, 11.494], [2.26, 10.498, 5.7], [2.928, 0.235, 10.66], [4.19, 7.248, 8.496], [8.236, 1.189, 9.402], [9.948, 6.637, 5.932], [6.011, 10.142, 7.866], [7.526, 5.428, 6.238], [3.933, 7.39, 10.103], [5.747, 3.474, 6.64], [3.949, 6.013, 16.038], [4.978, 2.168, 7.18], [6.584, 6.913, 15.128], [7.403, 1.023, 13.285], [4.911, 2.234, 8.823], [9.001, 5.64, 6.787], [9.902, 1.855, 14.38], [5.216, 6.1, 6.6], [1.629, 1.094, 8.124], [1.65, 4.996, 13.216], [0.963, 3.523, 8.287], [7.838, 7.29, 11.863], [7.888, 5.649, 9.414], [5.951, 8.156, 14.237], [1.536, 0.628, 11.335], [9.289, 4.676, 11.915], [4.399, 6.05, 10.843], [8.506, 5.963, 12.665], [1.462, 3.895, 14.419], [6.573, 4.87, 8.693], [2.074, 9.091, 7.778], [7.25, 6.75, 10.43], [6.739, 7.991, 12.786], [0.658, 9.784, 11.258], [1.661, -0.153, 15.832], [9.859, 9.221, 10.498], [6.244, 4.941, 7.086], [4.938, 7.596, 7.128], [1.471, 7.997, 8.773], [6.199, 8.6, 7.4], [1.042, 6.544, 6.249], [1.518, 5.007, 5.965], [0.704, 3.779, 6.685], [10.281, 8.622, 20.052], [4.882, 5.006, 20.412], [6.67, 6.32, 22.267], [10.17, 3.797, 22.077], [6.656, 3.953, 19.986], [8.42, 5.205, 22.559], [8.416, 9.084, 24.013], [6.788, 5.031, 18.314], [6.67, 3.796, 22.075], [1.396, 4.591, 20.201], [3.17, 6.319, 22.268], [10.277, 6.915, 18.987], [4.92, 5.206, 22.559], [1.418, -0.043, 22.545], [8.423, 6.645, 24.079], [8.429, 5.036, 20.453], [10.169, 1.076, 22.259], [6.386, 9.559, 15.009], [8.321, 7.725, 20.14], [1.75, 1.05, 12.841], [3.46, 2.071, 14.88], [4.917, 9.085, 24.017], [4.92, 6.644, 24.082], [2.981, 2.046, 18.823], [6.667, 9.048, 22.063], [4.918, 3.831, 24.028], [10.17, 6.322, 22.257], [4.918, 1.389, 24.074], [10.17, 9.051, 22.061], [6.671, 7.794, 23.65], [6.744, 4.947, 14.693], [4.876, 10.275, 20.439], [3.17, 9.046, 22.063], [8.376, 6.398, 18.56], [9.98, 3.702, 19.908], [1.141, 2.411, 16.57], [2.981, 7.594, 18.08], [1.419, 5.205, 22.558], [10.17, 7.793, 23.644], [1.42, 3.831, 24.03], [1.419, 1.388, 24.076], [3.185, 4.797, 18.286], [3.17, 7.794, 23.65], [3.169, 1.072, 22.258], [3.395, 10.065, 18.273], [4.84, 0.909, 18.687], [10.17, 2.538, 23.657], [6.669, 2.538, 23.655], [8.506, 10.176, 20.515], [1.571, 6.224, 18.54], [8.418, 3.831, 24.031], [1.164, 6.304, 16.587], [3.168, 3.795, 22.074], [4.929, 7.768, 19.968], [5.37, 3.854, 15.58], [4.918, -0.044, 22.543], [1.415, 6.644, 24.079], [6.669, 1.072, 22.261], [8.647, 0.862, 18.902], [3.351, 3.673, 19.928], [8.419, 1.389, 24.078], [3.19, 8.807, 19.91], [1.432, 10.099, 20.3], [8.114, 2.583, 19.767], [6.756, -0.034, 18.638], [1.418, 9.084, 24.016], [1.484, 1.509, 14.705], [8.419, -0.041, 22.544], [10.449, 1.936, 19.106], [9.702, 4.554, 18.167], [6.646, 8.873, 19.932], [3.169, 2.538, 23.653], [1.591, 6.478, 13.89], [4.357, 8.183, 14.19], [3.101, 4.636, 12.561], [8.69, 4.969, 15.302], [10.0, 6.652, 15.045], [5.736, 5.068, 12.988], [8.95, 7.262, 16.874], [8.608, 1.118, 16.93], [9.464, 3.131, 16.363], [9.986, 9.762, 18.371], [8.195, 9.214, 16.365], [1.657, 7.543, 20.238], [4.981, 6.434, 18.143], [2.701, 7.747, 15.522], [5.705, 1.407, 14.816], [5.36, 1.306, 16.806], [7.539, 2.889, 14.815], [3.244, 4.037, 15.972], [0.374, 4.853, 12.181], [9.332, 8.752, 14.828], [5.213, 2.598, 19.719], [1.433, 0.619, 17.951]]}, "run_times": ["melt and quench of 2 cells with the learned potential PET-MAD, 64 runs (166 atoms): 2,301 to 6,951 s each on 4 vCPUs (AMD EPYC, Intel Xeon).", "r²SCAN relaxation in VASP, 128 runs (166 atoms): 1,410 to 22,341 s each on 16 vCPUs (AMD EPYC, Intel Xeon).", "HSE06 single point in VASP, 4 runs (166 atoms): 1,555 to 2,785 s each on 16 vCPUs (AMD EPYC, Intel Xeon)."]}